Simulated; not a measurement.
{"formula": "Ag2AuPS4", "space_group": "Fmm2", "property": "Seebeck coefficient against doping and temperature", "of": {"carriers": "electrons"}, "method": {"name": "Boltzmann equation at a constant relaxation time, on r²SCAN's bands with spin–orbit coupling", "program": "The DFT code and BoltzTraP2 26.3.1", "known_error": "In our only tests with gaps over 1 eV in r²SCAN, on three oxides and TiCoSb, whose gaps reach 2.2 eV, it fell short of all 14 measured coefficients, typically by a third."}, "notes": ["BoltzTraP2 interpolated the bands from 285 k-points that symmetry leaves distinct, and misses further points near the edges by about 1 meV.", "Each mass is that of one parabolic band with as many electrons and the same conductivity or Seebeck coefficient.", "While one sign of carrier conducts, the coefficient depends on how the relaxation time changes with energy, and not on its length. The second set of values has scattering in proportion to the density of states, which in doped crystals missed measurements by more, nearly always falling short, and sometimes had the wrong sign.", "Doping only moves the Fermi level in the static crystal's bands, which is crude at 10²¹ per cm³. Phonon drag and polarons are left out, and whether the crystal can be so doped or so heated isn't calculated.", "The remaining notes are on the crystal's structure and ground state.", "r²SCAN puts Cu's and Ag's filled d levels too high, so such a compound's gap is typically 0.6 to 1.1 eV too narrow, and can close."], "caution": "Some of these results are doubtful; see the notes after them.", "values": {"net_doping_per_cm3": [1e+18, 1e+19, 1e+20, 1e+21], "seebeck_coefficient_microvolt_per_K": {"300 K": [-344, -160, -58, -39], "600 K": [-453, -263, -136, -72], "900 K": [-551, -358, -204, -98]}, "seebeck_coefficient_with_scattering_by_density_of_states_microvolt_per_K": {"300 K": [-293, -114, -8, -26], "600 K": [-378, -187, -32, -21], "900 K": [-440, -246, -74, -17]}, "seebeck_coefficient_by_axis_microvolt_per_K": {"a": {"300 K": [-346, -162, -64, -40], "600 K": [-461, -272, -148, -74], "900 K": [-565, -373, -217, -99]}, "b": {"300 K": [-337, -153, -36, -39], "600 K": [-427, -235, -86, -86], "900 K": [-503, -310, -152, -135]}, "c": {"300 K": [-340, -158, -49, -29], "600 K": [-440, -249, -108, -51], "900 K": [-519, -326, -165, -70]}}, "conductivity_over_relaxation_time_1e18_per_ohm_m_s": {"300 K": [0.11, 1.1, 8.8, 54], "600 K": [0.099, 0.96, 8.0, 51], "900 K": [0.082, 0.81, 7.1, 48]}, "conductivity_over_relaxation_time_by_axis_1e18_per_ohm_m_s": {"a": {"300 K": [0.22, 2.1, 19, 140], "600 K": [0.2, 2.0, 18, 130], "900 K": [0.18, 1.8, 16, 120]}, "b": {"300 K": [0.044, 0.42, 2.7, 5.8], "600 K": [0.036, 0.34, 2.2, 6.6], "900 K": [0.025, 0.24, 1.7, 7.6]}, "c": {"300 K": [0.068, 0.66, 4.9, 18], "600 K": [0.058, 0.56, 4.2, 17], "900 K": [0.044, 0.42, 3.3, 15]}}, "undoped_seebeck_coefficient_microvolt_per_K": {"900 K": -569}, "undoped_seebeck_coefficient_with_scattering_by_density_of_states_microvolt_per_K": {"900 K": -760}, "undoped_seebeck_coefficient_by_axis_microvolt_per_K": {"a": {"900 K": -677}, "b": {"900 K": -41}, "c": {"900 K": -582}}, "undoped_conductivity_over_relaxation_time_1e18_per_ohm_m_s": {"900 K": 0.0016}, "undoped_conductivity_over_relaxation_time_by_axis_1e18_per_ohm_m_s": {"a": {"900 K": 0.0032}, "b": {"900 K": 0.00067}, "c": {"900 K": 0.00081}}, "undoped_carriers_of_each_sign_per_cm3": {"900 K": 1.6e+16}, "fermi_level_above_the_conduction_band_bottom_eV": {"300 K": [-0.04, 0.04, 0.21, 0.44], "600 K": [-0.14, -0.01, 0.18, 0.43], "900 K": [-0.27, -0.09, 0.12, 0.41]}, "conductivity_mass_in_electron_masses": {"300 K": [0.26, 0.26, 0.32, 0.52], "600 K": [0.29, 0.29, 0.35, 0.55], "900 K": [0.34, 0.35, 0.4, 0.58]}, "seebeck_mass_in_electron_masses": {"300 K": [0.31, 0.31, 0.43, 1.3], "600 K": [0.36, 0.38, 0.57, 1.2], "900 K": [0.52, 0.54, 0.71, 1.2]}, "highest_power_factor_over_relaxation_time_1e10_W_per_m_K2_s": {"300 K": 13, "600 K": 31, "900 K": 50}, "doping_at_that_power_factor_per_cm3": {"300 K": 5e+20, "600 K": 6e+20, "900 K": 6e+20}, "seebeck_coefficient_at_that_power_factor_microvolt_per_K": {"300 K": -63, "600 K": -96, "900 K": -122}, "with_a_coefficient_of_at_least_100_microvolt_per_K": {"highest_power_factor_over_relaxation_time_1e10_W_per_m_K2_s": {"300 K": 2.8, "600 K": 31}, "doping_at_that_power_factor_per_cm3": {"300 K": 2e+19, "600 K": 5e+20}, "seebeck_coefficient_at_that_power_factor_microvolt_per_K": {"300 K": -128, "600 K": -101}}, "gap_of_these_bands_eV": 1.37}, "structure": {"cell": {"a": 7.624, "b": 8.715, "c": 10.742}, "sites": [["Ag", "8b", 0.25, 0.25, 0], ["Au", "4a", 0, 0, 0.1752], ["P", "4a", 0, 0, 0.7515], ["S", "8c", 0, 0.2011, 0.8431], ["S", "8d", 0.2063, 0, 0.6175]], "relaxed_in": "r²SCAN", "starting_structure": "a calculated one from the Alexandria database"}, "ground_state": {"method": "r²SCAN", "program": "dft", "energy_above_hull_meV_per_atom": 59, "magnetic_order": "none"}, "notes_on_the_results": {"notes": ["The bands have a gap of 1.37 eV, against a gap of 1.37 eV without spin–orbit coupling.", "Within 0.3 eV of their bottom, the conduction bands have minima at Γ (one valley) and at the zone-boundary point k = (0, 1, 0) (one valley, 0.29 eV higher). Here k is in the reciprocal axes of the conventional cell. Valleys with a barrier of under 15 meV between them count as one.", "The undoped values hang on the gap, and the coefficient above all on the assumption that electrons and holes have the same relaxation time. At 900 K they hold only for a perfect crystal, since a real one's defects can outnumber so few carriers. At 300 and 600 K the gap is too wide for the sums to give them.", "The values without an axis are for grains of all orientations side by side. It can conduct under 5% as well along b as it does at best, so the coefficient there is of little use, and a few carriers of the other sign can set it.", "The highest power factor is sought among the dopings of 10¹⁷ to 10²¹ per cm³ that give the coefficient the carriers' own sign, and leave the Fermi level within 0.5 eV of the gap. At 300 and 600 K its coefficient is under 100 μV/K in size, so the carriers' own conduction of heat would leave a poor thermoelectric."]}, "run_times": {"this_property": ["r²SCAN+SOC single point with band energies, 4 runs (8 atoms, 4×4×4 k-mesh): from 14 s (bands at 38 k-points) to 33 s (bands at 145 k-points) on 16 vCPUs (Intel Xeon), summing to 1.7 min.", "BoltzTraP2, band interpolation and Boltzmann transport (8 atoms, 16 bands, 285 irreducible k-points): 18 s on 4 vCPUs (AMD EPYC).", "BoltzTraP2, band interpolation and search for valleys (8 atoms, 16 bands, 285 irreducible k-points): 13 s on 4 vCPUs (AMD EPYC).", "Together these used 30 vCPU-minutes."]}}